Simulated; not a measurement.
{"material": "amorphous SiO₂/largely crystalline HfO₂ with an oxide layer of Th", "family": "dipole layers between amorphous silica and largely crystalline hafnia", "design": {"dopant": "Th", "codopant": null, "share": 50}, "added_cations_1e14_per_cm2": {"Th": 7.26}, "method": "Learned potentials made this structure. NEP89 quenched the two films, and PET-MAD relaxed them, and then, with every mass set to 25 u, melted the middle of the stack at 5000 K, held it at 3200 K for 4.5 ps, cooled it to 1400 K in 9 ps and then to 100 K, and relaxed it. r²SCAN at 500 eV (PAW, Γ point, dipole correction) then relaxed it for up to 12 steps, towards 0.12 eV/Å. Atoms tagged 0 stayed where the potentials put them, and those tagged 2 moved as one body. The undoped stacks' and crystalline oxides' values were calculated beforehand in the DFT code, with the same PAW files. A threshold shift is the vacuum step of a blank, which is the same stack with a layer of HfO₂, less this stack's.", "check_against_measurements": "This method missed its check: for six elements, differences between mean shifts were 0.32 V off, where 0.25 was allowed and predicting no change gives 0.44. That supports a large change's direction, and not its size. The other quantities are unchecked. No measured shift was compared for Th.", "limits": "There is no silicon channel, gate metal or fixed charge, and the layer was put at the interface by hand. The potentials have no explicit long-range electrostatics. PET-MAD's energies favour large dipoles more than r²SCAN's do, so it probably exaggerates differences between layers. The slab's free faces can set its gap. The melt's height is fixed by an assumed volume for each oxide, which the added thickness mostly repeats.", "note": "This is one small glass. Its step scatters from glass to glass by 0.6 to 1.2 V, depending on the layer, so only the mean of many is a prediction. A state's shares are as the DFT code divides it among the atoms, and another division would give other shares.", "zero_of_the_shifts": "The blank only adds HfO₂ to HfO₂, which should shift nothing, yet its vacuum step lies 0.26 ± 0.05 V from that of the stack with no layer, for an unknown cause. So the zero of these shifts is unsure by about that much, and those from the blank were mostly more negative than the measured ones.", "threshold_shift_of_all_cells_V": {"mean": -0.469, "standard_error": 0.066, "cells": 127, "mean_from_the_stack_with_no_layer": -0.197}, "r2SCAN": {"vacuum_step_hafnia_less_silica_eV": -0.261, "slab_gap_eV": 3.614, "highest_filled_state_shares": {"O": 0.95, "Si": 0.0, "Hf": 0.04, "Th": 0.0}, "lowest_empty_state_shares": {"O": 0.55, "Si": 0.04, "Hf": 0.02, "Th": 0.39}, "threshold_shift_V": -1.332, "largest_force_left_eV_per_angstrom": 0.089, "dopants": {"Th": {"effective_coordination_number": 5.32, "oxygen_bond_angstrom": 2.315, "share_of_its_oxygens_on_Si": 0.17, "share_of_its_oxygens_on_Hf": 0.69}}, "Si_O_Si_bridges": 46, "oxygens_on_one_Si": 5, "O_O_bonds": 0}, "structure_from_the_learned_potentials": {"cell_angstrom": [10.5, 10.5, 30.0], "elements": "O O O Si O O Si O O Si Si Si O O Si Si O Si O Si O Si Si Si O O Si O Si O O O Si Si O O Si O O Si O O Si O O O O O O O O O O Si O Si Si O O Si O O O O O O O O Si O O O O O O O Hf Hf Hf Hf Hf Hf O Hf O Hf O O O O Hf O Hf O O O Hf O O Hf O O O O O O Hf Hf O O O O Hf Hf O O O O O O O O O O Hf O O O O O Hf Hf Hf Hf O Hf O Hf O O O O O Hf O O Th O Th Th O O O Th O O O O O O O Th Th Th O Th O O", "tags": "100100001000001110111101111100100010100001000010111100110001100001110101211222212111111212221122221122111111212121212111212221212211222212121221111111111111111111111111", "positions_angstrom": [[1.059, 0.002, 12.792], [1.394, 6.51, 7.523], [8.62, 4.161, 5.265], [0.348, 6.656, 11.176], [8.257, 10.079, 8.805], [5.277, 7.773, 5.737], [3.845, 8.242, 6.305], [9.301, 0.424, 6.704], [5.444, 8.06, 10.368], [4.896, 7.31, 9.016], [1.675, 0.043, 8.891], [8.517, 4.153, 8.393], [9.757, 8.275, 7.437], [2.667, 0.768, 7.854], [8.28, 9.948, 10.396], [6.997, 2.162, 11.09], [5.681, 2.508, 12.002], [6.628, 7.547, 6.591], [4.112, 6.068, 9.81], [2.466, 0.142, 11.971], [4.034, 2.24, 10.007], [6.68, 7.562, 11.334], [4.367, 3.67, 6.308], [3.588, 8.15, 13.388], [9.754, 10.166, 11.023], [1.865, 6.093, 11.255], [8.274, 4.873, 11.444], [9.27, 9.478, 13.677], [2.022, 5.938, 6.14], [6.277, 7.185, 8.158], [7.94, 8.419, 10.785], [3.202, 4.806, 6.174], [3.911, 0.792, 6.843], [8.727, 9.536, 7.354], [6.559, 2.507, 9.569], [3.847, 7.892, 7.909], [10.267, 9.55, 12.425], [3.892, 2.138, 5.885], [4.679, 3.568, 7.897], [0.535, 7.675, 8.243], [0.061, 2.708, 6.434], [4.641, 3.827, 14.485], [7.195, 4.681, 5.936], [7.486, 8.92, 6.523], [1.434, 8.998, 8.487], [0.747, 5.16, 5.423], [4.799, 6.387, 15.716], [3.81, 9.864, 6.062], [0.038, 7.153, 9.685], [7.337, 0.56, 11.153], [4.674, 8.732, 14.379], [3.163, 1.585, 12.367], [7.202, 4.192, 7.473], [10.064, 4.243, 6.085], [6.939, 5.94, 11.418], [3.448, 5.785, 11.276], [5.148, 2.332, 8.826], [7.341, 6.294, 5.874], [0.371, 0.977, 8.69], [4.118, 2.655, 11.568], [2.186, 0.138, 10.396], [2.702, 7.331, 5.551], [9.688, 4.899, 7.536], [8.979, 2.593, 8.51], [5.714, 4.137, 5.458], [0.203, 7.948, 12.21], [3.615, 4.212, 11.737], [8.298, 4.86, 9.777], [9.943, 1.676, 7.558], [6.527, 9.626, 16.654], [5.21, 1.019, 7.839], [3.31, 9.304, 12.265], [9.963, 0.81, 24.735], [9.935, 9.253, 21.01], [0.695, 9.29, 16.072], [1.214, 3.203, 22.719], [2.966, 4.62, 23.2], [1.213, 1.958, 24.307], [8.219, 7.202, 24.31], [7.917, 8.374, 20.555], [6.466, 4.622, 23.199], [8.071, 3.101, 20.589], [1.051, 9.806, 19.041], [1.33, 8.577, 20.607], [6.536, 7.888, 12.887], [1.725, 2.916, 17.361], [9.635, 4.601, 21.021], [8.225, 8.452, 22.727], [3.46, 7.331, 20.346], [1.215, 5.731, 22.92], [9.966, 9.867, 23.213], [1.217, 8.452, 22.727], [9.861, 5.46, 19.312], [3.44, 4.471, 20.933], [9.969, 8.499, 24.689], [2.965, 8.501, 24.683], [8.215, 1.956, 24.305], [2.963, 3.253, 24.675], [0.576, 1.266, 17.574], [6.552, 0.204, 18.386], [9.964, 3.252, 24.68], [4.714, 0.482, 22.916], [3.029, 8.442, 17.711], [0.747, 4.469, 18.225], [9.504, 1.742, 20.442], [8.405, 6.901, 19.102], [4.763, 8.955, 20.509], [7.705, 3.134, 17.066], [4.717, 5.735, 22.912], [4.047, 6.664, 12.57], [6.462, 3.252, 24.671], [6.403, 4.405, 21.084], [2.963, 9.869, 23.209], [9.812, 0.501, 19.016], [2.97, 6.058, 24.728], [8.385, 4.04, 18.744], [8.217, 0.479, 22.921], [8.87, 2.917, 15.473], [6.017, 8.608, 18.913], [5.931, 2.115, 17.069], [2.964, 0.812, 24.731], [0.832, 6.869, 19.655], [1.212, 0.48, 22.922], [4.712, 3.209, 22.716], [6.464, 9.87, 23.208], [8.255, 9.705, 19.046], [6.466, 6.059, 24.727], [2.25, 7.614, 14.114], [8.22, 3.203, 22.719], [8.217, 5.732, 22.916], [4.641, 2.121, 15.565], [4.961, 5.777, 20.618], [4.713, 1.958, 24.301], [4.718, 7.205, 24.306], [9.965, 6.057, 24.732], [9.966, 4.618, 23.204], [6.521, 1.997, 19.855], [1.216, 7.204, 24.311], [7.07, 4.926, 16.293], [6.468, 8.501, 24.68], [2.94, 9.802, 21.117], [4.716, 8.457, 22.724], [6.462, 0.812, 24.729], [2.019, 10.087, 17.252], [9.853, 5.449, 11.579], [1.371, 3.271, 15.203], [2.771, 5.23, 14.9], [3.17, 4.324, 16.875], [6.352, 5.707, 14.244], [2.694, 6.303, 18.22], [1.39, 6.452, 16.364], [2.858, 2.441, 18.939], [8.188, 4.812, 13.228], [0.063, 7.602, 14.955], [6.537, 9.828, 21.147], [8.224, 3.117, 11.553], [0.428, 5.495, 14.082], [8.303, 1.336, 17.844], [5.668, 0.971, 14.435], [6.246, 7.258, 21.016], [4.69, 0.211, 19.324], [6.782, 9.577, 14.475], [6.528, 7.088, 17.376], [4.29, 2.231, 20.458], [3.048, 1.192, 16.388], [10.09, 3.52, 13.893], [7.67, 7.417, 15.347], [5.036, 5.822, 18.631]]}, "structure_after_r2SCAN": {"cell_angstrom": [10.5, 10.5, 30.0], "elements": "O O O Si O O Si O O Si Si Si O O Si Si O Si O Si O Si Si Si O O Si O Si O O O Si Si O O Si O O Si O O Si O O O O O O O O O O Si O Si Si O O Si O O O O O O O O Si O O O O O O O Hf Hf Hf Hf Hf Hf O Hf O Hf O O O O Hf O Hf O O O Hf O O Hf O O O O O O Hf Hf O O O O Hf Hf O O O O O O O O O O Hf O O O O O Hf Hf Hf Hf O Hf O Hf O O O O O Hf O O Th O Th Th O O O Th O O O O O O O Th Th Th O Th O O", "tags": "100100001000001110111101111100100010100001000010111100110001100001110101211222212111111212221122221122111111212121212111212221212211222212121221111111111111111111111111", "positions_angstrom": [[1.093, -0.024, 12.774], [1.394, 6.51, 7.523], [8.62, 4.161, 5.265], [0.363, 6.66, 11.177], [8.257, 10.079, 8.805], [5.277, 7.773, 5.737], [3.845, 8.242, 6.305], [9.301, 0.424, 6.704], [5.45, 8.072, 10.36], [4.896, 7.31, 9.016], [1.675, 0.043, 8.891], [8.517, 4.153, 8.393], [9.757, 8.275, 7.437], [2.667, 0.768, 7.854], [8.28, 9.959, 10.4], [6.998, 2.184, 11.082], [5.684, 2.525, 11.989], [6.628, 7.547, 6.591], [4.117, 6.071, 9.806], [2.492, 0.146, 11.955], [4.033, 2.244, 10.0], [6.686, 7.575, 11.341], [4.367, 3.67, 6.308], [3.618, 8.189, 13.358], [9.76, 10.195, 11.013], [1.882, 6.104, 11.262], [8.283, 4.892, 11.451], [9.295, 9.505, 13.661], [2.022, 5.938, 6.14], [6.277, 7.185, 8.158], [7.945, 8.431, 10.783], [3.202, 4.806, 6.174], [3.911, 0.792, 6.843], [8.727, 9.536, 7.354], [6.561, 2.524, 9.557], [3.847, 7.892, 7.909], [10.283, 9.556, 12.403], [3.892, 2.138, 5.885], [4.679, 3.568, 7.897], [0.535, 7.675, 8.243], [0.061, 2.708, 6.434], [4.679, 3.9, 14.542], [7.195, 4.681, 5.936], [7.486, 8.92, 6.523], [1.434, 8.998, 8.487], [0.747, 5.16, 5.423], [4.83, 6.462, 15.718], [3.81, 9.864, 6.062], [0.047, 7.132, 9.675], [7.341, 0.583, 11.143], [4.677, 8.811, 14.355], [3.166, 1.598, 12.354], [7.202, 4.192, 7.473], [10.064, 4.243, 6.085], [6.947, 5.956, 11.392], [3.464, 5.801, 11.283], [5.148, 2.332, 8.826], [7.341, 6.294, 5.874], [0.371, 0.977, 8.69], [4.124, 2.668, 11.56], [2.196, 0.152, 10.384], [2.702, 7.331, 5.551], [9.688, 4.899, 7.536], [8.979, 2.593, 8.51], [5.714, 4.137, 5.458], [0.216, 7.969, 12.167], [3.628, 4.225, 11.729], [8.322, 4.871, 9.773], [9.943, 1.676, 7.558], [6.52, 9.699, 16.711], [5.21, 1.019, 7.839], [3.362, 9.318, 12.203], [9.916, 0.832, 24.827], [9.891, 9.291, 21.119], [0.832, 9.415, 16.13], [1.167, 3.226, 22.811], [2.92, 4.643, 23.292], [1.167, 1.98, 24.399], [8.173, 7.225, 24.402], [7.881, 8.456, 20.631], [6.419, 4.644, 23.292], [8.061, 3.172, 20.68], [1.001, 9.869, 19.118], [1.276, 8.653, 20.7], [6.556, 7.914, 12.89], [1.749, 3.01, 17.426], [9.601, 4.679, 21.112], [8.178, 8.474, 22.82], [3.436, 7.373, 20.458], [1.169, 5.753, 23.012], [9.92, 9.889, 23.305], [1.17, 8.475, 22.819], [9.839, 5.518, 19.404], [3.408, 4.524, 21.009], [9.923, 8.521, 24.782], [2.918, 8.523, 24.775], [8.168, 1.978, 24.397], [2.916, 3.276, 24.767], [0.617, 1.369, 17.657], [6.552, 0.268, 18.445], [9.917, 3.274, 24.772], [4.668, 0.505, 23.008], [3.078, 8.554, 17.896], [0.716, 4.547, 18.286], [9.492, 1.829, 20.489], [8.398, 6.979, 19.156], [4.722, 9.029, 20.567], [7.718, 3.204, 17.157], [4.67, 5.757, 23.004], [4.077, 6.698, 12.551], [6.416, 3.274, 24.763], [6.34, 4.416, 21.159], [2.916, 9.891, 23.301], [9.805, 0.606, 19.057], [2.923, 6.08, 24.82], [8.376, 4.113, 18.83], [8.17, 0.501, 23.013], [8.893, 3.09, 15.563], [6.05, 8.693, 19.016], [5.94, 2.214, 17.11], [2.918, 0.835, 24.823], [0.797, 6.943, 19.727], [1.166, 0.503, 23.014], [4.666, 3.231, 22.809], [6.418, 9.892, 23.301], [8.25, 9.816, 19.146], [6.42, 6.081, 24.82], [2.277, 7.67, 14.073], [8.174, 3.226, 22.811], [8.171, 5.754, 23.008], [4.677, 2.172, 15.601], [4.928, 5.852, 20.743], [4.667, 1.981, 24.393], [4.671, 7.227, 24.399], [9.919, 6.079, 24.825], [9.92, 4.641, 23.297], [6.558, 2.06, 19.865], [1.17, 7.226, 24.403], [7.068, 5.023, 16.415], [6.421, 8.523, 24.772], [2.894, 9.852, 21.199], [4.669, 8.479, 22.816], [6.416, 0.834, 24.821], [2.082, 10.202, 17.389], [9.876, 5.45, 11.587], [1.413, 3.395, 15.252], [2.809, 5.315, 14.988], [3.173, 4.457, 16.975], [6.394, 5.73, 14.333], [2.659, 6.384, 18.35], [1.484, 6.594, 16.407], [2.879, 2.532, 18.986], [8.194, 4.846, 13.223], [0.135, 7.73, 15.026], [6.488, 9.882, 21.242], [8.212, 3.145, 11.541], [0.424, 5.628, 14.16], [8.329, 1.39, 17.837], [5.708, 1.036, 14.469], [6.229, 7.312, 21.095], [4.679, 0.294, 19.391], [6.778, 9.582, 14.537], [6.508, 7.12, 17.49], [4.325, 2.337, 20.509], [3.08, 1.288, 16.446], [10.108, 3.648, 13.957], [7.656, 7.486, 15.404], [4.998, 5.914, 18.741]]}, "run_times": ["melt and quench of 2 cells with the learned potential PET-MAD, 64 runs (168 atoms): 2,776 to 5,001 s each on 4 vCPUs (AMD EPYC, Intel Xeon).", "r²SCAN relaxation, 127 runs (168 atoms): 162 to 802 s each on 16 vCPUs (AMD EPYC, Intel Xeon).", "HSE06 single point, 4 runs (168 atoms): 509 to 933 s each on 16 vCPUs (AMD EPYC, Intel Xeon)."]}